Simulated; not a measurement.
{"formula": "MoFe2Rh5", "space_group": "I4/mmm", "property": "optical response and colour of a metal", "method": {"name": "r²SCAN", "program": "dft", "known_error": "In our tests on 21 metals, its reflectance near 633 nm missed the measured one by 4 percentage points in the median, but by 19 to 28 in copper, TiN and AuAl₂, and in an earlier test by 38 in VN."}, "notes": ["The spectrum is that of independent particles, without local fields or spin–orbit coupling. The free electrons' damping isn't calculated, but taken as 0.1 eV. The transitions between bands are smeared by 0.1 eV, and their lifetimes, which would smooth peaks and dips, are left out.", "A reflectance is a flat surface's at normal incidence, and the colour is that of its mirror reflection in daylight. They and ε are means over polarisations. The film is free-standing and has that mean ε, and the sunlight is AM1.5G. The sphere is far smaller than the wavelength, and a value for a range is a mean over photon energy.", "These are the figures of the magnetic order that is given, and can change much with that order. The plasma energy and colour can be far off if the moments are false.", "The lowest plasmon is taken as the first energy at which ε₁ rises through zero with an ε₂ under 2, or under 5 if that zero is sharp. The strongest peak of energy loss can lie far higher. Over 8 eV ε₁ often grazes zero, so the plasmon can be many eV wide, and another zero could have counted. Its energy hasn't been tested against measurement.", "The remaining notes are on the crystal's structure and ground state.", "r²SCAN puts the magnetic metals Cr, Fe and Co too low in energy beside many of their compounds, so one that has been made can seem unstable, most of all where that element is among its competing phases.", "r²SCAN can give a metal moments that are too large, or that the real one lacks, and can choose the wrong order."], "caution": "The crystal's structure or ground state is in some doubt; see the notes after the results.", "values": {"unscreened_plasma_energy_of_free_electrons_eV": 3.55, "least_unscreened_plasma_energy_over_polarisations_eV": 2.15, "polarisation_of_plasmon_and_onset": "across c", "lowest_plasmon_eV": 9.21, "interband_onset_eV": null, "reflectance_percent": {"450 nm": 71, "550 nm": 73, "633 nm": 72, "650 nm": 72}, "permittivity_at_633_nm": {"ε1": -13, "ε2": 56}, "interband_ε2": {"0.5 eV": 87, "0.75 eV": 70, "1 eV": 92, "1.25 eV": 82, "1.5 eV": 67, "2 eV": 55, "3 eV": 24, "5 eV": 6.3}, "plasmonic_quality_−ε1/ε2_at_633_nm": 0.24, "colour_CIELAB": {"L*": 88, "a*": 0, "b*": 1, "C*": 1}, "sunlight_absorbed_by_an_opaque_piece_percent": 28, "daylight_through_a_10_nm_film_percent": 7, "width_of_hyperbolic_range_eV": 0.0, "absorption_of_a_small_sphere_in_water_um2_per_um3": {"400 to 700 nm": 6.6, "700 to 1350 nm": 1.9}, "mean_interband_ε2_from_800_to_2500_nm": 78}, "structure": {"cell": {"a": 3.87, "c": 14.517}, "sites": [["Mo", "2a", 0, 0, 0], ["Fe", "4e", 0, 0, 0.2523], ["Rh", "2b", 0, 0, 0.5], ["Rh", "8g", 0, 0.5, 0.129]], "relaxed_in": "r²SCAN", "starting_structure": "a calculated one from the Alexandria database"}, "ground_state": {"method": "r²SCAN", "program": "dft", "energy_above_hull_meV_per_atom": 77, "magnetic_order": "antiferromagnetic"}, "notes_on_the_results": {"notes": ["The free electrons' plasma energy is 3.55 eV (4.1 across c and 2.1 along c). The plasmon is given for light polarised across c, where the crystal conducts best. That polarisation's ε₁ first rises through zero at 0.61 eV, but with an ε₂ of 69 that is too damped to count as a plasmon. The lowest zero that is sharp, or has little loss, is the plasmon at 9.21 eV.", "Up to 8 eV, the mean ε₂ of the transitions between bands has a local peak of 92 at 1.0 eV. For light polarised across c, the ε₂ of the transitions between bands is already over 1 at 0.3 eV, the lowest energy that is looked at, so no onset is given. A clear window, in which it stays under 1 just above the plasmon, is looked for only where the plasmon lies under 5 eV.", "The absorption of a small sphere of it in water has no strong, clear peak between 0.5 and 5 eV, but rises to 62 μm² per μm³ by 5 eV. The sphere's plasmon needs ε₁ near −3.5 and a small ε₂.", "From 1.29 eV to 1.69 eV, ε₁ is negative for one polarisation and positive for another, and that is the widest of several such stretches. But to count as hyperbolic it has to be larger in size than ε₂ in both, and no such range is 0.05 eV wide. Within that stretch it comes nearest at 1.37 eV, where ε is 10 + 70i across c and −13 + 92i along c.", "The remaining notes are on the crystal's structure and ground state.", "Against the structure on which the magnetic orders were first compared, the lowest one's relaxation strains the crystal by up to 1.2%."]}, "run_times": {"this_property": ["r²SCAN single point with independent-particle optics (8 atoms, 784 k-points, 392-point k-mesh for the optics, 142 bands, k·p interpolation between the k-points, spin-polarised): 4.6 min on 4 vCPUs (Intel Xeon)."]}}